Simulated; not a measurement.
{"formula": "Na2CuInF7", "space_group": "Pnma", "property": "effective masses", "method": {"name": "r²SCAN without spin–orbit coupling or phonons, as the bare bands' conductivity masses, averaged over each edge's carriers at 300 K", "program": "The DFT code and BoltzTraP2 26.3.1"}, "notes": ["A carrier's mass is the harmonic mean over directions.", "The distance to the next band is the least at one k-point, among the states within 0.1 eV of the edge.", "Spin–orbit coupling on its heavy atoms can change the masses markedly.", "The moments are held in their order, which a real crystal may have lost at 300 K. Another order, even of nearly the same energy, can halve or double a heavy mass.", "Values are capped at 50 mₑ. A heavier mass is only rough, and the interpolation's noise can make it far too light.", "Coordinates of k are in the reciprocal axes of the conventional cell.", "The remaining notes are on the crystal's structure and ground state.", "r²SCAN can choose the wrong magnetic order, or give one to a crystal that really has none."], "caution": "Some of these results are doubtful; see the notes after them.", "values": {"electron_mass_mₑ": 17, "electron_masses_by_direction_mₑ": {"along b": 6.8, "along a": 48, "along c": "over 50"}, "electron_density_of_states_mass_mₑ": 12, "effective_density_of_conduction_states_at_300_K_per_cm3": 1e+21, "conduction_bottom_at": "zone-boundary point k = (0, 0.5, 0)", "distance_to_the_next_conduction_band_of_its_spin_eV": 0.0, "hole_mass_mₑ": 22, "hole_masses_by_direction_mₑ": {"along b": 17, "along a": 20, "along c": 34}, "hole_density_of_states_mass_mₑ": 12, "effective_density_of_valence_states_at_300_K_per_cm3": 9.9e+20, "valence_top_at": "Γ", "distance_to_the_next_valence_band_of_its_spin_eV": 0.0}, "structure": {"cell": {"a": 10.341, "b": 7.21, "c": 7.636}, "sites": [["Na", "4a", 0, 0, 0], ["Na", "4c", 0.2377, 0.25, 0.2822], ["Cu", "4b", 0, 0, 0.5], ["In", "4c", 0.2237, 0.25, 0.7585], ["F", "4c", 0.0697, 0.25, 0.5092], ["F", "4c", 0.1413, 0.25, 0.0102], ["F", "4c", 0.3424, 0.25, 0.5421], ["F", "8d", 0.1236, -0.0029, 0.7386], ["F", "8d", 0.1372, 0.5494, 0.3452]], "relaxed_in": "r²SCAN", "starting_structure": "a calculated one from the Materials Project"}, "ground_state": {"method": "r²SCAN", "program": "dft", "energy_above_hull_meV_per_atom": 2, "magnetic_order": "antiferromagnetic"}, "notes_on_the_results": {"notes": ["Electrons, whose edge lies at the zone-boundary point k = (0, 0.5, 0): 6.81 mₑ along b, 47.8 along a and 75 along c, with a harmonic mean of 16.6. Their density-of-states mass, with all bands and valleys, is 11.9 mₑ. At the edge's own wavevector, the next band of its spin lies 0.06 eV higher. Among the states within 0.1 eV of the edge, that vertical distance falls to zero.", "The gap of these bands, 1.36 eV, is well under HSE06's, 4.74, but HSE06 can overstate the gaps of such compounds, so either may be the nearer.", "The remaining notes are on the crystal's structure and ground state.", "The crystal's relaxation moved far from the starting structure.", "Without a U, the gap in r²SCAN of a compound with moments on an open d shell can be several times too narrow."], "on_the_method": {"known_error": "We have no test on magnets or on bands as narrow as its electrons' and holes', whose masses depend strongly on the functional, and whose real carriers often hop as small polarons."}}, "run_times": {"this_property": ["r²SCAN single point with band energies, 6 runs (44 atoms, 72 k-points, spin-polarised): from 52 s (bands at 33 k-points) to 2.5 min (bands at 160 k-points) on 16 vCPUs (AMD EPYC), summing to 11 min.", "BoltzTraP2, band interpolation and Boltzmann transport (44 atoms, 8 bands, 154 irreducible k-points): 4 s on 4 vCPUs (AMD EPYC).", "Together these used 2.9 vCPU-hours."]}}